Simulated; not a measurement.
{"formula": "Fe3RuRh6", "space_group": "P2_1/m", "property": "magnetic ground state among collinear orders", "method": {"name": "r²SCAN", "program": "dft", "known_error": "On metals of V to Ni other than oxides and halides in our tests, it told rightly whether a magnet has a net moment or is an antiferromagnet in 82 of 96, made strong magnets' net moments 14% too large on average, and gave moments to 13 of 22 that have no magnetic order. Its competing phases and elements may have used any of our builds. Put on one zero, their energies agreed within 0.13 meV per atom in nine of ten, but about one magnetic run in fifty ended in another state."}, "notes": ["The moments are spins alone, and a site's is that within a sphere whose radius is about 0.4 of its atom's shortest bond.", "A label such as Fe1 counts that element's sites, in the structure's order.", "r²SCAN puts the magnetic metals Cr, Fe and Co too low in energy beside many of their compounds, so one that has been made can seem unstable, most of all where that element is among its competing phases.", "Plain r²SCAN's moments in the antiferromagnetic metals that we tested were about right where the measured ones are large, but 1 to 2 μB too high where those are about 2 μB or less. Plain r²SCAN also gives moments, small or large, to many metals that have no magnetic order."], "caution": "Some of these results are doubtful; see the notes after them.", "values": {"magnetic_order": "antiferromagnetic", "kind_of_order_is_decided_in_this_method": true, "net_moment_μB_per_formula_unit": 0.0, "site_moments_μB": {"Fe1": [3.24, -3.24], "Fe2": [3.32, -3.32], "Fe3": [3.3, -3.3], "Ru": [0.47, -0.47], "Rh3": [0.03, -0.03], "Rh4": [0.42, -0.42], "Rh6": [0.03, -0.03]}, "list_of_orders": [{"order": "the ground state's order (spins opposed in half of the Fe1–Fe1 pairs at 2.75 Å, half of the Fe2–Fe3 pairs at 2.75 Å, half of the Fe1–Fe3 pairs at 2.76 Å and half of the Fe2–Fe2 pairs at 4.54 Å)", "energy_meV_per_magnetic_atom": -62}, {"order": "spins opposed in all of the Fe1–Fe1 pairs at 2.75 Å, all of the Fe2–Fe3 pairs at 2.75 Å, all of the Fe1–Fe3 pairs at 2.76 Å and all of the Fe2–Fe2 pairs at 4.54 Å", "energy_meV_per_magnetic_atom": -55}, {"order": "spins opposed in none of the Fe1–Fe1 pairs at 2.75 Å, none of the Fe2–Fe3 pairs at 2.75 Å, all of the Fe1–Fe3 pairs at 2.76 Å and all of the Fe2–Fe2 pairs at 4.54 Å", "energy_meV_per_magnetic_atom": -46}, {"order": "parallel spins", "energy_meV_per_magnetic_atom": 0}]}, "structure": {"cell": {"a": 8.174, "b": 3.846, "c": 8.526, "beta": 93.14}, "sites": [["Fe", "2e", 0.0492, 0.25, 0.3965], ["Fe", "2e", 0.251, 0.25, 0.9837], ["Fe", "2e", 0.8512, 0.25, 0.8112], ["Ru", "2e", 0.4526, 0.25, 0.5928], ["Rh", "2e", 0.1414, 0.25, 0.6907], ["Rh", "2e", 0.3406, 0.25, 0.2924], ["Rh", "2e", 0.5548, 0.25, 0.9019], ["Rh", "2e", 0.6507, 0.25, 0.2061], ["Rh", "2e", 0.7594, 0.25, 0.5103], ["Rh", "2e", 0.9553, 0.25, 0.103]], "relaxed_in": "r²SCAN", "starting_structure": "a calculated one from the Alexandria database"}, "ground_state": {"method": "r²SCAN", "program": "dft", "energy_above_hull_meV_per_atom": 74}, "notes_on_the_results": {"notes": ["By their coarse meshes of k-points, the list's energies can be several meV off.", "Spins are opposed in half of the Fe2–Fe3 pairs at 2.76 Å and in half of the Fe1–Fe1 pairs at 2.76 Å. The spins form alternating (1 1 −2) layers, 2.7 Å apart.", "This is the lowest state found from 45 collinear starts. The list's distances and energies, per Fe, are from rougher runs with fewer k-points, on the structure relaxed from parallel spins. With the two compared states relaxed and with the full k-points, this state lies 71 meV per Fe below parallel spins. The list leaves out further states, from −45 up.", "In its magnetic order, a distortion shifts atoms by up to 0.02 Å, which is averaged out in the structure that is given."]}}